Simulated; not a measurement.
{"formula": "RbK2LiH4", "space_group": "Cmcm", "property": "band gap", "method": {"name": "HSE06, without phonons or spin–orbit coupling, but for the values that name the coupling", "program": "dft", "known_error": "In our tests on crystals other than halides to which it gave 4 to 6 eV, HSE06 missed 14 measured band gaps by 0.4 eV on average, nearly always too narrow, and 28 edges of absorption by as much, either way."}, "notes": ["HSE06's band edges were sought on its k-mesh, at points where the ground state's bands lie at or near their edges, and where its own levels pointed to a narrower gap. So a place that symmetry doesn't fix is usually taken from those bands, and is only rough.", "Coordinates of k are in the reciprocal axes of the conventional cell."], "structure": {"cell": {"a": 3.847, "b": 12.995, "c": 13.207}, "sites": [["Rb", "4c", 0, 0.0993, 0.25], ["K", "8f", 0, 0.3651, 0.0459], ["Li", "4c", 0, 0.819, 0.25], ["H", "4a", 0, 0, 0], ["H", "4c", 0, 0.3992, 0.25], ["H", "8f", 0, 0.2635, 0.6349]], "relaxed_in": "r²SCAN", "starting_structure": "a calculated one from the Alexandria database"}, "values": {"band_gap_eV": 4.34, "gap_type": "indirect, but nearly direct", "valence_top_at": "near k = (0.53, 0.08, 0)", "conduction_bottom_at": "near k = (0.41, 1, 0)", "least_direct_gap_eV": 4.37, "least_direct_gap_at": "near k = (0.43, 0.92, 0)", "band_gap_with_spin_orbit_eV": 4.34}, "ground_state": {"method": "r²SCAN", "program": "dft", "energy_above_hull_meV_per_atom": 35, "band_gap_eV": 3.77, "magnetic_order": "none"}, "notes_on_the_results": {"notes": ["At their nearest, the two edges' k-points lie 0.11 Å⁻¹ apart.", "Spin–orbit coupling doesn't change the gap in r²SCAN on this structure, and so is taken not to change HSE06's."]}, "run_times": {"this_property": ["HSE06 single point with band energies (16 atoms, 20 k-points, bands at 7 k-points): 19 s on 16 vCPUs (Intel Xeon).", "r²SCAN+SOC single point with band energies (16 atoms, 40 k-points, with a search for the band edges over many further k-points): 16 s on 16 vCPUs (Intel Xeon).", "Together these used 9.3 vCPU-minutes.", "Of these, the runs added for a study of the band edges with spin–orbit coupling (methods run: r²SCAN+SOC) used 4.3 vCPU-minutes.", "A calculation may also rest on runs that weren't added for it."]}}